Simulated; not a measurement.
{"formula": "Ba2Al2O5", "space_group": "Imma", "property": "self-trapping of a carrier as a small polaron", "of": {"carrier": "hole"}, "method": {"name": "r²SCAN supercell at one k-point, searched from several distortions in PBEsol, with the carrier's self-interaction avoided by taking its energy from an orbital of the distorted, neutral cell and its forces from a run with a twentieth of it, and corrected for the cell's size", "program": "VASP 6.6.1, with our DFT code for the permittivities, and pydefect 0.10.1 for the correction", "known_error": "In 34 cases in oxides and halides, of which only three were free holes, it agreed with measurement on whether a carrier traps itself."}, "notes": ["The remaining notes are on the crystal's structure and ground state.", "The gap in r²SCAN is typically 20 to 30% too narrow, by our tests."], "caution": "Some of these results are doubtful; see the notes after them.", "values": {"trapping_energy_eV": null}, "structure": {"cell": {"a": 5.687, "b": 14.811, "c": 5.812}, "sites": [["Ba", "8h", 0, 0.1184, 0.5072], ["Al", "4a", 0, 0, 0], ["Al", "4e", 0, 0.25, 0.0748], ["O", "4c", 0.25, 0.25, 0.25], ["O", "8g", 0.25, 0.0063, 0.25], ["O", "8h", 0, 0.1399, 0.9576]], "relaxed_in": "r²SCAN", "starting_structure": "a guess, made by putting other elements into a known structure and scaling its cell"}, "ground_state": {"method": "r²SCAN", "program": "our DFT code", "energy_above_hull_meV_per_atom": 141, "magnetic_order": "none"}, "notes_on_the_results": {"notes": ["The perfect crystal gains by a distortion that a defect or a carrier set off in another calculation, so it is probably unstable at 0 K, and these numbers are for the undistorted form.", "The supercell has 90 atoms, and its images lie 11.7 Å apart. In that cell, at one mean-value k-point, away from Γ, VASP relaxed five starting distortions with PBEsol, and then with r²SCAN the three lowest that stayed localised. In r²SCAN, at that k-point, the undistorted cell's highest filled orbital is 94% on O and 6% on Ba, counting only what lies within spheres about the atoms. The hole's level is the energy of the highest filled orbital of the distorted, neutral cell.", "Self-trapping energy: not settled, since not every starting structure's relaxation finished, and one that didn't might have led to the lowest state.", "In the lowest localised structure that was reached in r²SCAN, by a relaxation that didn't finish, in which the whole supercell has rearranged, the hole gains 3.71 eV over a free one at the valence-band top, and its level lies 2.56 eV above that edge. That energy includes anything that the crystal would gain by the same distortion without the hole. These numbers, and the structure below, are only for information and may be wrong.", "70% of its orbital is on one O, with 16% on another O nearby. The first O's 2 bonds to Al, of 2.03 Å, change by between −0.19 and +0.81 Å, and its 4 bonds to Ba, of 2.66 to 2.73 Å, lengthen by 0.06 Å. The O moves 0.46 Å relative to those neighbours. Farther out, two O at 4.79 to 4.93 Å move most, by 1.43 to 1.55 Å.", "These energies already include pydefect's correction for the cell's small size, mostly for the ions' polarisation beyond it. It lowers the hole's energy by 0.55 eV and deepens its level by 0.98 eV, but those parts depend on the supercell. The correction uses a high-frequency permittivity of 3.7, and a static permittivity of 20 to 25 by axis. The distortion reaches right across the cell, whose far atoms move by 0.33 Å, so a larger cell might change the energy by more than usual.", "The remaining notes are on the crystal's structure and ground state.", "The crystal's relaxation began in space group Ima2 with 18 atoms in the primitive cell, and ended within 0.03 Å of the higher symmetry of space group Imma."]}, "run_times": {"this_property": ["Our DFT code, r²SCAN single point (18 atoms, 36 k-points): 5 s on 4 vCPUs (AMD EPYC).", "Our DFT code, r²SCAN DFPT Γ-point phonons, permittivity and Born charges with their ground state (18 atoms, 36 k-points, further k-points of its own for the field's response): 25 s on 16 vCPUs (AMD EPYC).", "pydefect, finite-size charge corrections, 11 runs: 2 to 5 s each on 4 vCPUs (AMD EPYC), summing to 34 s."]}}